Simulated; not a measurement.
{"formula": "Y2TeS2", "space_group": "Immm", "property": "band gap under pressure", "method": {"name": "r²SCAN+rVV10, from cells of slightly less and more volume with the shape and atoms relaxed, at 0 K", "program": "dft", "known_error": "In our tests of r²SCAN on nine mostly stiff crystals without moments, the gap's dE/d ln V was on average 1.0 eV from the measured one and its dE/dP 7 meV per GPa, though a soft crystal's error per GPa can be many times that."}, "notes": ["The slopes leave out spin–orbit coupling, which can change them.", "The remaining notes are on the crystal's structure and ground state.", "The gap in r²SCAN+rVV10 is typically 20 to 30% too narrow, by our tests.", "With spin–orbit coupling a gap in r²SCAN+rVV10 is usually too narrow, so it needn't be nearer the real one than the gap without."], "caution": "Some of these results are doubtful; see the notes after them.", "values": {"gap_slope_with_pressure_meV_per_GPa": null, "gap_slope_with_log_volume_eV": null, "least_direct_gap_slope_with_log_volume_eV": null, "hydrostatic_bulk_modulus_GPa": 49.5}, "structure": {"cell": {"a": 4.179, "b": 5.343, "c": 13.375}, "sites": [["Y", "4i", 0, 0, 0.1668], ["Te", "2b", 0, 0.5, 0.5], ["S", "4j", 0.5, 0, 0.2981]], "relaxed_in": "r²SCAN+rVV10", "starting_structure": "a calculated one from the Materials Project"}, "ground_state": {"method": "r²SCAN+rVV10", "program": "dft", "energy_above_hull_meV_per_atom": 15, "band_gap_eV": 2.14, "band_gap_with_spin_orbit_eV": 2.04, "magnetic_order": "none"}, "notes_on_the_results": {"notes": ["With 2% less and more volume (steps of 0.02 in ln V), and the shape and atoms relaxed, the pressure changes by +1.01 and −0.97 GPa, which is a bulk modulus of 49.5 GPa. Each 1% of volume changes a by 0.30%, b by 0.15% and c by 0.55%.", "The r²SCAN+rVV10 gap changes by −69 meV when squeezed and by +59 meV when stretched. Those make no single slope. The squeezed side alone gives a dE/d ln V of 3.43 eV and the stretched side 2.97, and neither counts as a result.", "The least direct gap changes by −63 meV when squeezed and by +51 meV when stretched. Those make no single slope. The squeezed side alone gives a dE/d ln V of 3.17 eV and the stretched side 2.54, and neither counts as a result."]}, "run_times": {"this_property": ["r²SCAN+rVV10 relaxation in a fixed cell, 8 runs (5 atoms, 240 k-points): from 6 s (1 step) to 11 s (4 steps) on 16 vCPUs (AMD EPYC), summing to 62 s.", "r²SCAN+rVV10 single point with band energies, 3 runs (5 atoms, 72 k-points, bands at 44 k-points): 8 to 9 s each on 4 vCPUs (AMD EPYC), summing to 26 s.", "Together these used 18 vCPU-minutes."]}}